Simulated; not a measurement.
{"formula": "Cs2Li2TiO4", "space_group": "P-1", "property": "spin–orbit splittings at the band edges", "method": {"name": "r²SCAN with spin–orbit coupling", "program": "dft", "known_error": "In our tests on 11 semiconductors with no atom heavier than tellurium, r²SCAN's split-off energies were typically 5% under the measured ones (in Carrier and Wei, arXiv:cond-mat/0403409), while its gaps are usually too narrow, and its spin splittings have had only one test against measurement (Sakano et al., arXiv:1205.3005)."}, "notes": ["The bands, and so the gap, were made self-consistent with spin–orbit coupling, with no atom moved.", "The crystal has an inversion, which with time reversal keeps every level twofold, so no band's spins are split.", "Coordinates of k are in the reciprocal axes of the conventional cell.", "The remaining notes are on the crystal's structure and ground state.", "In a wide-gap oxide of Ti, V, Nb, Ta, Mo or W, the gap in r²SCAN is typically 0 to 15% below the measured edge of absorption, by our tests."], "values": {"r²SCAN_gap_without_the_coupling_eV": 4.71, "r²SCAN_gap_with_the_coupling_eV": 4.71, "valence_top_at": "near k = (−0.06, 0.22, 0.47)", "conduction_bottom_at": "Γ", "valence_spin_splitting_meV": 0, "valence_spin_splitting_coefficient_α_eV_Å": 0, "conduction_spin_splitting_meV": 0, "conduction_spin_splitting_coefficient_α_eV_Å": 0}, "structure": {"cell": {"a": 5.795, "b": 5.903, "c": 9.387, "alpha": 83.46, "beta": 74.31, "gamma": 86.66}, "sites": [["Cs", "2i", 0.0308, 0.1474, 0.2831], ["Cs", "2i", 0.2831, 0.7262, 0.0147], ["Li", "2i", 0.1932, 0.5846, 0.4248], ["Li", "2i", 0.4299, 0.1793, 0.4402], ["Ti", "2i", 0.36, 0.3189, 0.7099], ["O", "2i", 0.13, 0.3619, 0.6047], ["O", "2i", 0.2389, 0.2047, 0.8987], ["O", "2i", 0.4038, 0.8626, 0.4021], ["O", "2i", 0.4767, 0.4265, 0.291]], "relaxed_in": "r²SCAN", "starting_structure": "a calculated one from the Materials Project"}, "ground_state": {"method": "r²SCAN", "program": "dft", "energy_above_hull_meV_per_atom": 0, "magnetic_order": "none"}, "notes_on_the_results": {"notes": ["Without the coupling, neither edge is a threefold level that lies clear of the other bands, so no split-off energy is given."]}, "run_times": {"this_property": ["r²SCAN+SOC single point with band energies (18 atoms, 36 k-points, with a search for the band edges over many further k-points): 17 s on 16 vCPUs (AMD EPYC)."]}}